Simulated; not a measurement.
{"formula": "Na3Sr3GaP4", "space_group": "P6_3mc", "property": "spontaneous polarisation and its reversal", "method": {"name": "r²SCAN+rVV10, by the Berry phase along a path from a relaxed non-polar structure, at 0 K", "program": "The DFT code, with our own scripts for that structure, the path, the branch and the barrier", "known_error": "In our tests on 22 ferroelectric phases, the polarisation at 0 K was typically 28% from the one measured at finite temperature and usually too high, by half or more in all five with barriers under 5 meV per atom. At worst it was 6.6 times the measured one in SrBi₂Ta₂O₉ and 3.5 times in Sn₂P₂S₆, or 1.9 and 2.3 times other published values, which we took up only after seeing those misses. No measurement tests the barrier or the field."}, "notes": ["The polarisation by this route is the change from the reference, a non-polar structure halfway to the reversed crystal, on the one branch that the Berry phase follows over 7 points of a path from there to the crystal, which are interpolated and not relaxed. It is the charge that this route carries, and one that moves other atoms, or turns whole molecules, can give another size or the opposite sign.", "The reference was relaxed with its symmetry held, and is given with its own axes, origin and order of sites.", "The shifts of the crystal's sites run from the reference to the crystal, and are measured from the mean of the P atoms.", "The reference is the top of the path. Another route could be easier.", "The search went on to far references, which take a large shear, or a shift of over 1.2 Å for some atom or 0.56 Å as a root mean square.", "References were sought only in the crystal's primitive cell. An antipolar order that needs a larger cell wasn't tried, and could lie far lower, even below the crystal."], "caution": "Some of these results are doubtful; see the notes after them.", "structure": {"cell": {"a": 9.335, "c": 7.356}, "sites": [["Na", "6c", 0.1342, 0.8658, 0], ["Sr", "6c", 0.4775, 0.5225, 0.3311], ["Ga", "2b", "1/3", "2/3", 0.7061], ["P", "2b", "1/3", "2/3", 0.0445], ["P", "6c", 0.1904, 0.8096, 0.6117]], "relaxed_in": "r²SCAN+rVV10", "starting_structure": "a measured one from the Crystallography Open Database"}, "values": {"spontaneous_polarisation_μC_per_cm2": null, "switching_barrier_upper_bound_meV_per_atom": 54.9, "polar_well_depth_upper_bound_meV_per_atom": 54.9, "ideal_switching_field_upper_bound_MV_per_cm": null, "polarisation_by_this_route_μC_per_cm2": 1.0, "its_components_along_the_axes_μC_per_cm2": {"c": -1.0}, "quanta_between_branches_μC_per_cm2": {"c": 21.2}, "shifts_along_the_polarisation_Å": {"Na": 0.7, "Sr": 0.1, "Ga": -0.82, "P1": 0.37, "P2": -0.12}, "reference_band_gap_eV": 0.51, "reference_energy_above_the_crystal_meV_per_atom": 54.9, "reference_structure": {"space_group": "P6_3/mmc", "cell": {"a": 9.282, "c": 7.782}, "sites": [["Na", "6h", 0.8562, 0.7124, 0.25], ["Sr", "6g", 0.5, 0, 0], ["Ga", "2c", "1/3", "2/3", 0.25], ["P", "2d", "1/3", "2/3", 0.75], ["P", "6h", 0.1904, 0.3808, 0.25]]}}, "ground_state": {"method": "r²SCAN+rVV10", "program": "dft", "energy_above_hull_meV_per_atom": 0, "magnetic_order": "none"}, "notes_on_the_results": {"notes": ["The polarisation is given as this route's and not as the crystal's, since the route carries so little charge for its barrier that a field is unlikely to drive it.", "No switching field is given, since the polarisation is under 1 μC/cm².", "The path has a gap at every point that was calculated.", "A far one, in space group P6_322, lies 583 meV per atom above the crystal. It gives no polarisation, since it has no gap, or one under 0.15 eV, in r²SCAN+rVV10 (whose gaps are usually too narrow).", "The remaining notes are on the crystal's structure and ground state.", "At its size, the gap in r²SCAN+rVV10 is typically 20 to 40% too narrow, by our tests, and can be under half the real one."]}, "run_times": {"this_property": ["r²SCAN+rVV10 relaxation, 4 runs (22 atoms): from 15 s (3×3×3 k-mesh, 5 steps) to 63 s (80 k-points, 6 steps) on 16 vCPUs (Intel Xeon), summing to 2.0 min.", "r²SCAN+rVV10 single point (22 atoms, 80 k-points): 24 s on 4 vCPUs (Intel Xeon).", "r²SCAN+rVV10 single point (22 atoms, 175 k-points): 19 s on 16 vCPUs (Intel Xeon).", "r²SCAN+rVV10 single point with band energies, 2 runs (22 atoms, 4×4×4 k-mesh): 7 s (bands at 3 k-points) and 19 s (bands at 40 k-points) on 16 vCPUs (Intel Xeon).", "r²SCAN+rVV10 single point with Berry-phase polarisation, 7 runs (22 atoms, 80 k-points): 17 to 60 s each on 4 vCPUs, summing to 4.1 min.", "Together these used 62 vCPU-minutes."]}}